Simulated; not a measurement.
{"property": "capture of carriers at a defect's level", "host": "wurtzite GaN", "formula": "GaN", "space_group": "P6_3mc", "defect": "S on a site of N next to an interstitial N", "symbol": "S_N–N_i", "level": "(+2/+1)", "series": ["Capture at the levels of S_N–N_i in wurtzite GaN", "Capture at the (+2/+1) level of S_N in wurtzite GaN, alone and with a neighbouring defect", "Capture at the (+2/+1) level of N_i in wurtzite GaN, alone and with a neighbouring defect"], "method": "Every value is calculated by DFT, and not measured, in our plane-wave PAW DFT code. Each is under its method's name: the screened hybrid HSE06; DD-r²SCAN, which is r²SCAN with a share of 1/ε∞ = 0.184 of unscreened exact exchange; the middle-range hybrid HISS; or plain r²SCAN, whose gap is too narrow. The cell has 156 sites, on r²SCAN's lattice, with one mean-value k-point and smooth cutoffs centred on 480 eV (HSE06 and HISS) and 510 eV (DD-r²SCAN and r²SCAN). Each charge's start came from a search of many sites, shapes and spins in r²SCAN and HSE06, on an earlier build, or from further HSE06 relaxations that bettered it. HSE06 relaxed those starts. To find two states that a downhill path joins, one charge's structure is then given the other charge and relaxed. Each method relaxed both states at those spins, and followed each along the line through the minima, with closed shells kept unpolarised. Lower electronic states were searched for at both minima's structures, and not at the other points. The points take a looser SCF tolerance than the default, which moved a test's energy by under 0.2 meV. Where the carrier leaves its orbital on the defect, the difference of the two curves is extended as a straight line. Levels have Kumagai and Oba's correction (Phys. Rev. B 89, 195205), and count from that method's own band edges. The ions beyond the cell are added, as a second vibration that a point charge displaces, to the relaxation energies, Huang–Rhys factors, light, barriers and cross-sections. Cross-sections follow Alkauskas, Yan and Van de Walle (Phys. Rev. B 90, 075202), on each method's anharmonic curves. All take HSE06's electron–phonon coupling with the bands within 26 meV of the edge, uncorrected for the cell's charge, and a point charge's Sommerfeld factor at HSE06's harmonic mean mass. That analysis is by our own code. There is no spin–orbit coupling, dispersion term, vibrational entropy or narrowing of the gap by vibrations.", "lab_check": {"result": "This kind missed most of the marks that were set before it was compared with measurements. Only its levels passed. The figures are HSE06's, mostly for Si, Ge and GaN, and no gate oxide or silicon nitride was checked.", "levels": "Passed in HSE06 and DD-r²SCAN, and missed in the other two. 55 of 57 were found, and missed by 0.13 eV on average (10% of the gap), and by up to 0.67. DD-r²SCAN's missed by 0.13, HISS's by 0.18 and r²SCAN's by 0.28. Differences within a host missed by 0.14 eV, which is 90% of their mean size, though those over 0.2 eV had the right sign in 93% of pairs. The only three in oxides (Ga₂O₃ and ZnO) were all about 0.4 eV too shallow (34 to 71% of their depth). HSE06's gaps of GaN and AlN are 8% too narrow, and the other hybrids' 5 to 16% too wide. Oxides' gaps may be further off.", "relaxation_energies": "Missed. 20 were too large by 0.17 eV on average (53% of the measured mean), as an offset and not a factor, and the other hybrids' were larger still. In GaN about 0.07 eV of that comes from how the measured ones are defined. Changes within a host were good to 28%, and those over 0.1 eV had the right sign in 96% of pairs. Ten phonon energies were 37% too low, largely as they leave out the ions beyond the cell.", "light": "Missed. All 16 energies were too low, by 0.45 eV on average (17%; DD-r²SCAN's missed by 12% and HISS's by 11%) and by up to 1.3 in ZnO, though changes over 0.2 eV within a host all had the right sign. Ten widths in GaN were within 11% on average, but their order was unreliable.", "cross_sections": "Missed badly. 30 of 44 got a value. The 16 that release under three times their relaxation energy were off by a median factor of 10, and by up to 10⁵. The other 14 were off by a median factor of about 6,000, and by up to 10¹⁰ or more, nearly all too low, as were all 7 at attractive centres.", "barriers": "Missed. The cross-sections' own had a value for only 11, which missed by 0.02 eV on average, or as much as their size. Of the 16 classical barriers on the curves, 8 were under 0.1 eV, and the rest were 0.12 to 2.3 eV. So a high barrier or a small cross-section here doesn't show that the real capture is slow."}, "known_error": "A random sample, of 69 levels of 25 defects, was repeated in HSE06 in a cell about twice as large, at one k-point. In gaps over 2 eV the levels moved by 0.3% of the gap on average, the relaxation energies by 1.5% of their mean and the barriers by 5% of theirs. In narrower gaps those were 1.3%, 7% and 27%, the last mostly in a few cases. Cross-sections typically moved under twofold, but at worst by over 10⁵ (in Ge). By the later, fuller set of those repeats, about one in nine distances between the minima, and one in seven Huang–Rhys factors, moved by 10% or more. Searching 26 crossings in all coordinates changed their barriers by about 20% of their mean, and lowered 5 by over 0.1 eV. In a small cell, VASP's HSE06 repeated 172 sums of the two relaxation energies to 0.3% of their mean in the wider gaps, and to 0.5% in the narrower. In one more it ended in another electronic state, and was 55% higher. A barrier that rests on an extended curve is rough. Searching 61 defects again, with three times the random moves, found a lower state at 7 of their 183 stable charges (4%).", "definitions": "Q is the mass-weighted distance along the straight line from the higher charge's minimum (x = 0) to the lower's (x = 1). A charge's relaxation energy is its energy at the other's structure above its own minimum. Its phonon energy is from the cell's curvature along Q about that minimum, and its Huang–Rhys factor counts the phonons in its relaxation. A barrier on the curves is the least classical energy at which the two states meet, with the carrier at its band's edge. Tunnelling or a crossing off the line can make a real activation energy far lower, and a repulsive centre's field adds to it. Marcus's is (released − λ)²/4λ, for the mean relaxation energy λ, where the two are within twofold. A capture is inverted if it releases more than the final charge's relaxation energy. Light's energies are vertical ones, between the level and that band's edge. They're given where they lie in the gap and both charges keep the carrier on the defect, and don't show that it glows. A width is at half height, for a Gaussian. It takes one vibration along the line for all those in the cell, and so is narrower than they would give wherever soft and stiff ones both take part. A cross-section is for direct capture by many phonons alone, into one final structure, and is the coefficient over √(3kT/m), with the density-of-states mass. It leaves out capture through excited or hydrogen-like states, other vibrations, Auger capture and light, so a real one can be far larger. The carrier is taken to be in its band, though many oxides trap holes by themselves. A host's atom between the sites, with an empty site beside it, has sometimes just swung aside by about 1 Å, with its bonds whole. A small v is a vacancy.", "notes_with_values_in_HSE06_unless_they_name_another_method": ["Some of these results are doubtful; see the notes after them."], "band_gap_eV": {"HSE06": 3.21, "DD-r²SCAN": 3.69, "HISS": 4.06, "r²SCAN": 2.36}, "level_above_valence_band_eV": {"HSE06": 1.08, "DD-r²SCAN": 1.34, "HISS": 1.43, "r²SCAN": 0.59}, "distance_between_the_minima_u½Å": {"HSE06": 2.54, "DD-r²SCAN": 2.58, "HISS": 2.69, "r²SCAN": 2.42}, "longest_move_of_an_atom_Å": {"HSE06": 0.23, "DD-r²SCAN": 0.24, "HISS": 0.24, "r²SCAN": 0.22}, "part_of_each_relaxation_energy_from_ions_beyond_the_cell_eV": 0.14, "states": [{"charge": 2, "net_spin_μB": 2, "structure_in_HSE06": "One S lies on a 4-fold site of N, with 4 Ga at 2.25 to 2.29 Å. One N lies 0.64 Å from a 4-fold site of N, with 1 N at 1.25 Å and 2 Ga at 1.99 Å. Those two atoms are 4.75 Å apart. Of the host's other atoms, these have drawn apart: N–Ga from 1.95 to 2.70 Å and N–Ga from 1.95 to 2.70 Å.", "relaxation_energy_eV": {"HSE06": 0.97, "DD-r²SCAN": 1.0, "HISS": 1.13, "r²SCAN": 0.82}, "phonon_energy_meV": {"HSE06": 32, "DD-r²SCAN": 32, "HISS": 32, "r²SCAN": 31}, "Huang_Rhys_factor": {"HSE06": 28.0, "DD-r²SCAN": 29.0, "HISS": 32.0, "r²SCAN": 24.0}}, {"charge": 1, "net_spin_μB": 1, "structure_in_HSE06": "One S lies on a 4-fold site of N, with 4 Ga at 2.25 to 2.42 Å. One N lies 0.74 Å from a 4-fold site of N, with 1 N at 1.34 Å and 3 Ga at 1.94 to 2.05 Å. Those two atoms are 4.45 Å apart. Of the host's other atoms, these have drawn apart: N–Ga from 1.95 to 2.67 Å and N–Ga from 1.95 to 2.66 Å.", "relaxation_energy_eV": {"HSE06": 1.11, "DD-r²SCAN": 1.15, "HISS": 1.23, "r²SCAN": 1.01}, "phonon_energy_meV": {"HSE06": 42, "DD-r²SCAN": 42, "HISS": 42, "r²SCAN": 41}, "Huang_Rhys_factor": {"HSE06": 25.0, "DD-r²SCAN": 25.0, "HISS": 27.0, "r²SCAN": 23.0}}], "electron_capture": {"reaction": "S_N–N_i(+2) + e⁻ → S_N–N_i(+1)", "centre": "attractive", "energy_released_eV": {"HSE06": 2.13, "DD-r²SCAN": 2.35, "HISS": 2.63, "r²SCAN": 1.77}, "Marcus's_barrier_eV": {"HSE06": 0.29, "DD-r²SCAN": 0.38, "HISS": 0.45, "r²SCAN": 0.2}, "emitted_light_eV": {"HSE06": 1.02, "DD-r²SCAN": 1.21, "HISS": 1.4, "r²SCAN": 0.76}, "its_width_at_0_K_eV": {"HSE06": 0.49, "DD-r²SCAN": 0.49, "HISS": 0.5, "r²SCAN": 0.47}, "absorbed_light_that_frees_the_carrier_eV": {"HSE06": 3.1, "DD-r²SCAN": 3.36, "HISS": 3.76}, "doubts_on_the_cross_section": "With the coupling at S_N–N_i(+2) instead, HSE06 gives 1.7e-17 cm². An attractive centre often captures much faster through its hydrogen-like states.", "direct_multiphonon_cross_section_at_300_K_cm²": {"HSE06": 4.7e-19, "DD-r²SCAN": 3.7e-20, "HISS": 2.2e-21, "r²SCAN": 7.3e-18}, "its_range_among_the_hybrids_in_decades": 2.3, "in_HSE06": {"coupling_eV_per_u½Å": 0.0019, "coupling_taken_at": "S_N–N_i(+1)", "Sommerfeld_factor_at_300_K": 15.0, "coefficient_at_300_K_cm³_per_s": 1.2e-11, "cross_section_cm²": {"150 K": 1.6e-19, "450 K": 1.3e-18}, "its_activation_energy_near_300_K_eV": 0.06}}, "hole_capture": {"reaction": "S_N–N_i(+1) + h⁺ → S_N–N_i(+2)", "centre": "repulsive", "energy_released_eV": {"HSE06": 1.08, "DD-r²SCAN": 1.34, "HISS": 1.43, "r²SCAN": 0.59}, "barrier_on_the_curves_eV": {"HSE06": 0.0, "DD-r²SCAN": 0.04, "HISS": 0.03, "r²SCAN": 0.02}, "Marcus's_barrier_eV": {"HSE06": 0.0, "DD-r²SCAN": 0.02, "HISS": 0.01, "r²SCAN": 0.03}, "emitted_light_eV": {"HSE06": 0.11, "DD-r²SCAN": 0.33, "HISS": 0.3}, "absorbed_light_that_frees_the_carrier_eV": {"HSE06": 2.19, "DD-r²SCAN": 2.48, "HISS": 2.66, "r²SCAN": 1.61}, "doubts_on_the_cross_section": "The coupling along the line is very weak, as it is where symmetry forbids it, so other vibrations, or a band just past the edge, may carry the capture.", "direct_multiphonon_cross_section_at_300_K_cm²": {"HSE06": 9.7e-19, "DD-r²SCAN": 4.2e-19, "HISS": 5.6e-19, "r²SCAN": 4.7e-19}, "its_range_among_the_hybrids_in_decades": 0.4, "in_HSE06": {"coupling_eV_per_u½Å": 0.0031, "coupling_taken_at": "S_N–N_i(+2)", "Sommerfeld_factor_at_300_K": 0.0056, "coefficient_at_300_K_cm³_per_s": 9.7e-12, "cross_section_cm²": {"150 K": 2.2e-19, "450 K": 1.8e-18}, "its_activation_energy_near_300_K_eV": 0.04}}, "agreement_between_methods": {"the_level_lies": {"in the gap's lower half": "HSE06, DD-r²SCAN, HISS and r²SCAN"}, "the_lower_barrier_on_the_curves_is": {"the hole's": "HSE06, DD-r²SCAN, HISS and r²SCAN"}, "the_electron's_capture_is": {"inverted": "HSE06, DD-r²SCAN, HISS and r²SCAN"}, "the_hole's_capture_is": {"inverted": "HSE06, DD-r²SCAN and HISS", "not inverted": "r²SCAN"}, "range_of_λ_among_the_hybrids_as_percent_of_its_mean": 13}, "atoms_in_HSE06": {"orbital_that_takes_the_carrier": "By Löwdin's projections at x = 0.5 and one k-point, which can make like atoms differ, it has 43% on N1 (mostly p) and 20% on N2 (mostly p), and 3% on the half of the atoms that is furthest from the defect.", "bonds_and_near_distances_that_change_most_Å_from_+2_to_+1": ["Ga6–N1 2.479 → 2.049", "Ga6–S1 2.292 → 2.422", "N2–N1 1.254 → 1.338", "N2–Ga7 1.968 → 1.894", "Ga8–N2 1.973 → 1.905", "Ga1–N1 1.985 → 1.936"], "columns": "atom | place at x = 0, in Å from the defect's middle | move to x = 1, in Å | moments at x = 0 and 1, in μB | Bader charges likewise", "nearest_atoms": ["N1 | 0.22 -0.12 -2.36 | -0.06 0.04 0.22 | 0.68 0.20 | -0.72 -1.05", "S1 | -0.22 0.12 2.36 | 0.00 0.00 -0.08 | 0.00 0.00 | -1.06 -1.06", "N2 | -0.65 0.38 -3.12 | -0.03 0.02 0.05 | 0.75 0.54 | -0.65 -0.80", "Ga1 | 1.70 1.16 -2.04 | -0.02 -0.05 -0.01 | 0.06 0.04 | 1.69 1.69", "Ga2 | -0.16 -2.04 -2.04 | 0.03 0.04 -0.01 | 0.06 0.04 | 1.70 1.69", "Ga3 | -2.04 1.18 3.16 | 0.03 -0.01 -0.02 | 0.00 0.00 | 1.63 1.62", "Ga4 | 1.61 1.18 3.16 | -0.03 -0.01 -0.02 | 0.00 0.00 | 1.63 1.63", "Ga5 | -0.22 -1.99 3.17 | 0.00 0.03 -0.02 | 0.00 0.00 | 1.64 1.63", "Ga6 | -0.19 0.11 0.07 | 0.00 0.00 -0.21 | 0.03 0.00 | 1.67 1.70", "Ga7 | -2.12 1.22 -2.14 | 0.00 0.00 -0.04 | 0.07 0.02 | 1.69 1.69", "Ga8 | -0.28 0.16 -5.05 | 0.00 0.00 0.13 | 0.07 0.03 | 1.71 1.70"]}, "curves_in_HSE06": {"columns": "x | Q in u½Å | the cell's energy in eV above its own minimum, of S_N–N_i(+2) | of S_N–N_i(+1). Brackets mark a point that the curve leaves out, as one charge's electrons are changing their state there or before it, and a dash one that wasn't obtained.", "points": ["-1.91 | -4.85 | 2.589 | –", "-1.38 | -3.51 | 1.390 | (3.706)", "-0.89 | -2.26 | 0.592 | 2.852", "-0.42 | -1.07 | 0.135 | 1.774", "0.00 | 0.00 | 0.000 | 0.967", "0.25 | 0.63 | 0.049 | 0.581", "0.50 | 1.27 | 0.198 | 0.278", "0.75 | 1.90 | 0.452 | 0.075", "1.00 | 2.54 | 0.823 | 0.000", "1.35 | 3.42 | 1.567 | 0.186", "1.61 | 4.08 | (2.233) | 0.648", "1.85 | 4.70 | – | 1.457", "2.08 | 5.27 | – | 2.670"]}, "host_crystal": {"primitive_cell_Å": ["3.1839 0.0000 0.0000", "-1.5920 2.7574 0.0000", "0.0000 0.0000 5.1846"], "supercell_matrix": [[3, -1, 1], [-2, -3, 2], [1, -2, -2]], "nearest_image_Å": 12.6, "means_over_directions_in_r²SCAN": {"optical_permittivity": 5.43, "static_permittivity": 9.95, "mean_longitudinal_optical_phonon_meV": 91}, "masses_of_one_band_and_valley_in_HSE06": {"electron": {"density_of_states": 0.2, "harmonic_mean": 0.2}, "hole": {"density_of_states": 1.4, "harmonic_mean": 0.51}}}, "notes_on_the_results": {"notes_with_values_in_HSE06_unless_they_name_another_method": ["In the search for starts this pair at +2 lay above its separated parts at every Fermi level, so there it isn't bound, and would last only while they can't move.", "At the charge +2 the two parts aren't bonded to each other, but lie on opposite sides of one Ga.", "At the charge +1 the two parts aren't bonded to each other, but lie on opposite sides of one Ga."]}, "run_times": ["HSE06 relaxation and search for lower electronic states in our DFT code, 3 runs (157 atoms): 21 to 31 s each on one H100.", "HSE06 in our DFT code: both charges' relaxations, the points of both curves, and the searches for lower electronic states (157 atoms): 194 s on one H100.", "HSE06 relaxation of the perfect supercell, and band edges in the primitive cell, in our DFT code (156 atoms): 19 s on one H200.", "HSE06 electron–phonon couplings with the band edges in our DFT code (157 atoms): 150 s on one H100.", "DD-r²SCAN in our DFT code: both charges' relaxations, the points of both curves, and the searches for lower electronic states (157 atoms): 228 s on one H100.", "DD-r²SCAN relaxation of the perfect supercell, and band edges in the primitive cell, in our DFT code (156 atoms): 17 s on one H200.", "HISS in our DFT code: both charges' relaxations, the points of both curves, and the searches for lower electronic states (157 atoms): 241 s on one H100.", "HISS relaxation of the perfect supercell, and band edges in the primitive cell, in our DFT code (156 atoms): 28 s on one H200.", "r²SCAN in our DFT code: both charges' relaxations, the points of both curves, and the searches for lower electronic states (157 atoms): 1,379 s on 32 vCPUs (AMD EPYC 9755).", "r²SCAN relaxation of the perfect supercell, and band edges in the primitive cell, in our DFT code (156 atoms): 12 s on one H200."]}